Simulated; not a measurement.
{"material": "amorphous Nb₀.₇Ga₀.₃O₂.₂ on GaN", "family": "amorphous insulators on GaN and silicon carbide", "design": {"channel": "GaN", "host": "Nb", "guest": "Ga", "share": 0.3, "nitrogen": 0}, "what": "one periodic stack of amorphous Nb₀.₇Ga₀.₃O₂.₂ and GaN(0001), with two interfaces", "formula": "Ga130Nb24H18N120O84", "method": "Quenched from the melt with the learned potential PET-MAD, and partly relaxed in r²SCAN with the channel's inner planes held. The barriers use this stack's line-up, HSE06 edges for the channel, and dielectric-dependent PBE0 edges for the vibrating glass. The channel is two mirrored halves, whose backs are capped with hydrogen and face each other across a gap.", "check_against_measurements": {"summary": "Barriers for holes were compared with 18 photoemission values from three groups, mostly of simple oxides on GaN. A change of insulator within one group's values was 0.63 eV off, against 1.03 eV for predicting no change, but among the metal oxides alone it was hardly better than predicting no change. Barriers for electrons failed the same check (1.6 eV off, no better than no change), and oxynitrides, the interface's own dipole and the other properties are unchecked.", "properties": {"barrier for holes": {"bar": "missed, with an error in a change of 0.63 eV, where 0.5 was allowed and predicting no change gives 1.03", "least_change_taken_as_resolved": "0.65 eV"}}, "failed": {"barrier for electrons": "an error in a change of 1.63 eV, against a bar of 0.50 and 1.60 for predicting no change"}}, "known_limit": "Against 12 measured cases on GaN and SiC, ten of this method's conduction edges were within about 0.8 eV, as often high as low. MgO's was about 3 eV too low, and that of an oxide of Al and Ti 1.5 eV too high. So a change in the barrier for electrons between insulators was no better than predicting none.", "caveats": ["By our own rule, a cell is partly crystallised if its cations' strongest Bragg peak is over half a perfect crystal's. Glassy ones have 0.15 to 0.4 of it, and some lie between.", "The hybrid's gaps of these glasses can miss those of real films by about 2 eV either way. Silica's is 9.9 eV against a measured 8.9 (Afanas'ev and Stesmans, 2000), and MgO's barriers on GaN are 2.3 eV for holes and 0.1 for electrons, against a measured 1.2 and 2.8 (Supardan and colleagues, 2019)."], "quench_ps": 14.1, "partly_crystallised": false, "strongest_bragg_peak_of_the_cations": 0.317, "barriers_ev": {"electrons": 1.008, "holes": 1.507}, "r2scan_gap_at_one_k_point_ev": 2.356, "largest_force_left_ev_angstrom": 0.127, "structure_from_learned_potential": {"lattice_angstrom": [[9.567, 5.524, 0.0], [-9.567, 5.524, 0.0], [0.0, 0.0, 47.21]], "sites_fractional": [["Ga", 0.9994, 0.5021, 0.593], ["Ga", 0.1685, 0.8355, 0.5913], ["Ga", 0.9993, 0.9996, 0.5957], ["Ga", 0.1711, 0.3394, 0.5938], ["Ga", 0.3361, 0.67, 0.5946], ["Ga", 0.3347, 0.1709, 0.5927], ["Ga", 0.5029, 0.5074, 0.5948], ["Ga", 0.6662, 0.8362, 0.5948], ["Ga", 0.4993, 0.001, 0.5929], ["Ga", 0.67, 0.3338, 0.5955], ["Ga", 0.8345, 0.6692, 0.5931], ["Ga", 0.833, 0.166, 0.5956], ["N", 0.1683, 0.6674, 0.5804], ["N", 0.3359, 0.0041, 0.5791], ["N", 0.1649, 0.168, 0.5814], ["N", 0.3363, 0.5047, 0.5797], ["N", 0.5006, 0.836, 0.5803], ["N", 0.5047, 0.3389, 0.5818], ["N", 0.6695, 0.6721, 0.5803], ["N", 0.8348, 0.0018, 0.581], ["N", 0.6677, 0.1675, 0.5809], ["N", 0.8311, 0.5003, 0.58], ["N", 0.0011, 0.836, 0.5802], ["N", 0.9993, 0.3334, 0.5816], ["Ga", 0.1674, 0.6664, 0.5391], ["Ga", 0.3342, 0.0008, 0.5385], ["Ga", 0.1657, 0.1664, 0.5397], ["Ga", 0.3341, 0.5009, 0.5392], ["Ga", 0.5002, 0.8333, 0.5393], ["Ga", 0.5016, 0.335, 0.5399], ["Ga", 0.6667, 0.6675, 0.5394], ["Ga", 0.8334, 0.0001, 0.5399], ["Ga", 0.6673, 0.1671, 0.5396], ["Ga", 0.8325, 0.4998, 0.5392], ["Ga", 0.9995, 0.8339, 0.5391], ["Ga", 0.9995, 0.3327, 0.5398], ["N", 0.0, 0.5, 0.5257], ["N", 0.1667, 0.8333, 0.5257], ["N", 0.0, 0.0, 0.5257], ["N", 0.1667, 0.3333, 0.5257], ["N", 0.3333, 0.6667, 0.5257], ["N", 0.3333, 0.1667, 0.5257], ["N", 0.5, 0.5, 0.5257], ["N", 0.6667, 0.8333, 0.5257], ["N", 0.5, 0.0, 0.5257], ["N", 0.6667, 0.3333, 0.5257], ["N", 0.8333, 0.6667, 0.5257], ["N", 0.8333, 0.1667, 0.5257], ["Ga", 0.0, 0.5, 0.4843], ["Ga", 0.1667, 0.8333, 0.4843], ["Ga", 0.0, 0.0, 0.4843], ["Ga", 0.1667, 0.3333, 0.4843], ["Ga", 0.3333, 0.6667, 0.4843], ["Ga", 0.3333, 0.1667, 0.4843], ["Ga", 0.5, 0.5, 0.4843], ["Ga", 0.6667, 0.8333, 0.4843], ["Ga", 0.5, 0.0, 0.4843], ["Ga", 0.6667, 0.3333, 0.4843], ["Ga", 0.8333, 0.6667, 0.4843], ["Ga", 0.8333, 0.1667, 0.4843], ["N", 0.1667, 0.6667, 0.4707], ["N", 0.3333, 1.0, 0.4707], ["N", 0.1667, 0.1667, 0.4707], ["N", 0.3333, 0.5, 0.4707], ["N", 0.5, 0.8333, 0.4707], ["N", 0.5, 0.3333, 0.4707], ["N", 0.6667, 0.6667, 0.4707], ["N", 0.8333, 1.0, 0.4707], ["N", 0.6667, 0.1667, 0.4707], ["N", 0.8333, 0.5, 0.4707], ["N", 0.0, 0.8333, 0.4707], ["N", 1.0, 0.3333, 0.4707], ["Ga", 0.1667, 0.6667, 0.4293], ["Ga", 0.3333, 1.0, 0.4293], ["Ga", 0.1667, 0.1667, 0.4293], ["Ga", 0.3333, 0.5, 0.4293], ["Ga", 0.5, 0.8333, 0.4293], ["Ga", 0.5, 0.3333, 0.4293], ["Ga", 0.6667, 0.6667, 0.4293], ["Ga", 0.8333, 1.0, 0.4293], ["Ga", 0.6667, 0.1667, 0.4293], ["Ga", 0.8333, 0.5, 0.4293], ["Ga", 0.0, 0.8333, 0.4293], ["Ga", 1.0, 0.3333, 0.4293], ["N", 0.0, 0.5, 0.4157], ["N", 0.1667, 0.8333, 0.4157], ["N", 0.0, 0.0, 0.4157], ["N", 0.1667, 0.3333, 0.4157], ["N", 0.3333, 0.6667, 0.4157], ["N", 0.3333, 0.1667, 0.4157], ["N", 0.5, 0.5, 0.4157], ["N", 0.6667, 0.8333, 0.4157], ["N", 0.5, 0.0, 0.4157], ["N", 0.6667, 0.3333, 0.4157], ["N", 0.8333, 0.6667, 0.4157], ["N", 0.8333, 0.1667, 0.4157], ["Ga", 0.0, 0.5, 0.3743], ["Ga", 0.1667, 0.8333, 0.3743], ["Ga", 0.0, 0.0, 0.3743], ["Ga", 0.1667, 0.3333, 0.3743], ["Ga", 0.3333, 0.6667, 0.3743], ["Ga", 0.3333, 0.1667, 0.3743], ["Ga", 0.5, 0.5, 0.3743], ["Ga", 0.6667, 0.8333, 0.3743], ["Ga", 0.5, 0.0, 0.3743], ["Ga", 0.6667, 0.3333, 0.3743], ["Ga", 0.8333, 0.6667, 0.3743], ["Ga", 0.8333, 0.1667, 0.3743], ["N", 0.1667, 0.6667, 0.3607], ["N", 0.3333, 1.0, 0.3607], ["N", 0.1667, 0.1667, 0.3607], ["N", 0.3333, 0.5, 0.3607], ["N", 0.5, 0.8333, 0.3607], ["N", 0.5, 0.3333, 0.3607], ["N", 0.6667, 0.6667, 0.3607], ["N", 0.8333, 1.0, 0.3607], ["N", 0.6667, 0.1667, 0.3607], ["N", 0.8333, 0.5, 0.3607], ["N", 0.0, 0.8333, 0.3607], ["N", 1.0, 0.3333, 0.3607], ["H", 0.3333, 1.0, 0.3391], ["H", 0.1667, 0.1667, 0.3391], ["H", 0.3333, 0.5, 0.3391], ["H", 0.5, 0.8333, 0.3391], ["H", 0.6667, 0.6667, 0.3391], ["H", 0.6667, 0.1667, 0.3391], ["H", 0.8333, 0.5, 0.3391], ["H", 0.0, 0.8333, 0.3391], ["H", 1.0, 0.3333, 0.3391], ["Ga", 0.003, 0.5023, 0.0019], ["Ga", 0.1628, 0.833, 0.0022], ["Ga", 0.995, 0.9971, 0.0021], ["Ga", 0.1642, 0.3352, 0.0016], ["Ga", 0.3291, 0.67, 0.9971], ["Ga", 0.3309, 0.1646, 0.9988], ["Ga", 0.4978, 0.499, 0.9994], ["Ga", 0.6676, 0.8332, 0.9992], ["Ga", 0.4996, 0.0019, 0.0012], ["Ga", 0.6706, 0.3346, 0.9989], ["Ga", 0.8342, 0.6625, 0.9997], ["Ga", 0.8315, 0.1667, 0.0001], ["N", 0.169, 0.6695, 0.0149], ["N", 0.3313, 0.0005, 0.0136], ["N", 0.1657, 0.1664, 0.014], ["N", 0.3334, 0.5045, 0.0121], ["N", 0.4998, 0.8323, 0.0119], ["N", 0.4997, 0.3321, 0.0116], ["N", 0.667, 0.6652, 0.0129], ["N", 0.829, 0.9992, 0.0138], ["N", 0.6663, 0.1686, 0.0144], ["N", 0.833, 0.4993, 0.014], ["N", 0.994, 0.8304, 0.0142], ["N", 0.9972, 0.3321, 0.0142], ["Ga", 0.1678, 0.667, 0.0555], ["Ga", 0.3333, 0.0006, 0.0551], ["Ga", 0.1671, 0.1667, 0.0551], ["Ga", 0.3338, 0.5015, 0.0544], ["Ga", 0.4997, 0.8326, 0.0542], ["Ga", 0.5003, 0.333, 0.0541], ["Ga", 0.6672, 0.6667, 0.0545], ["Ga", 0.8322, 0.9999, 0.0551], ["Ga", 0.6672, 0.1676, 0.0551], ["Ga", 0.833, 0.4998, 0.0551], ["Ga", 0.9987, 0.8324, 0.0555], ["Ga", 0.9992, 0.3327, 0.0553], ["N", 0.0, 0.5, 0.0686], ["N", 0.1667, 0.8333, 0.0686], ["N", 0.0, 0.0, 0.0686], ["N", 0.1667, 0.3333, 0.0686], ["N", 0.3333, 0.6667, 0.0686], ["N", 0.3333, 0.1667, 0.0686], ["N", 0.5, 0.5, 0.0686], ["N", 0.6667, 0.8333, 0.0686], ["N", 0.5, 0.0, 0.0686], ["N", 0.6667, 0.3333, 0.0686], ["N", 0.8333, 0.6667, 0.0686], ["N", 0.8333, 0.1667, 0.0686], ["Ga", 0.0, 0.5, 0.11], ["Ga", 0.1667, 0.8333, 0.11], ["Ga", 0.0, 0.0, 0.11], ["Ga", 0.1667, 0.3333, 0.11], ["Ga", 0.3333, 0.6667, 0.11], ["Ga", 0.3333, 0.1667, 0.11], ["Ga", 0.5, 0.5, 0.11], ["Ga", 0.6667, 0.8333, 0.11], ["Ga", 0.5, 0.0, 0.11], ["Ga", 0.6667, 0.3333, 0.11], ["Ga", 0.8333, 0.6667, 0.11], ["Ga", 0.8333, 0.1667, 0.11], ["N", 0.1667, 0.6667, 0.1236], ["N", 0.3333, 1.0, 0.1236], ["N", 0.1667, 0.1667, 0.1236], ["N", 0.3333, 0.5, 0.1236], ["N", 0.5, 0.8333, 0.1236], ["N", 0.5, 0.3333, 0.1236], ["N", 0.6667, 0.6667, 0.1236], ["N", 0.8333, 1.0, 0.1236], ["N", 0.6667, 0.1667, 0.1236], ["N", 0.8333, 0.5, 0.1236], ["N", 0.0, 0.8333, 0.1236], ["N", 1.0, 0.3333, 0.1236], ["Ga", 0.1667, 0.6667, 0.165], ["Ga", 0.3333, 1.0, 0.165], ["Ga", 0.1667, 0.1667, 0.165], ["Ga", 0.3333, 0.5, 0.165], ["Ga", 0.5, 0.8333, 0.165], ["Ga", 0.5, 0.3333, 0.165], ["Ga", 0.6667, 0.6667, 0.165], ["Ga", 0.8333, 1.0, 0.165], ["Ga", 0.6667, 0.1667, 0.165], ["Ga", 0.8333, 0.5, 0.165], ["Ga", 0.0, 0.8333, 0.165], ["Ga", 1.0, 0.3333, 0.165], ["N", 0.0, 0.5, 0.1786], ["N", 0.1667, 0.8333, 0.1786], ["N", 0.0, 0.0, 0.1786], ["N", 0.1667, 0.3333, 0.1786], ["N", 0.3333, 0.6667, 0.1786], ["N", 0.3333, 0.1667, 0.1786], ["N", 0.5, 0.5, 0.1786], ["N", 0.6667, 0.8333, 0.1786], ["N", 0.5, 0.0, 0.1786], ["N", 0.6667, 0.3333, 0.1786], ["N", 0.8333, 0.6667, 0.1786], ["N", 0.8333, 0.1667, 0.1786], ["Ga", 0.0, 0.5, 0.2201], ["Ga", 0.1667, 0.8333, 0.2201], ["Ga", 0.0, 0.0, 0.2201], ["Ga", 0.1667, 0.3333, 0.2201], ["Ga", 0.3333, 0.6667, 0.2201], ["Ga", 0.3333, 0.1667, 0.2201], ["Ga", 0.5, 0.5, 0.2201], ["Ga", 0.6667, 0.8333, 0.2201], ["Ga", 0.5, 0.0, 0.2201], ["Ga", 0.6667, 0.3333, 0.2201], ["Ga", 0.8333, 0.6667, 0.2201], ["Ga", 0.8333, 0.1667, 0.2201], ["N", 0.1667, 0.6667, 0.2336], ["N", 0.3333, 1.0, 0.2336], ["N", 0.1667, 0.1667, 0.2336], ["N", 0.3333, 0.5, 0.2336], ["N", 0.5, 0.8333, 0.2336], ["N", 0.5, 0.3333, 0.2336], ["N", 0.6667, 0.6667, 0.2336], ["N", 0.8333, 1.0, 0.2336], ["N", 0.6667, 0.1667, 0.2336], ["N", 0.8333, 0.5, 0.2336], ["N", 0.0, 0.8333, 0.2336], ["N", 1.0, 0.3333, 0.2336], ["H", 0.3333, 1.0, 0.2552], ["H", 0.1667, 0.1667, 0.2552], ["H", 0.3333, 0.5, 0.2552], ["H", 0.5, 0.8333, 0.2552], ["H", 0.6667, 0.6667, 0.2552], ["H", 0.6667, 0.1667, 0.2552], ["H", 0.8333, 0.5, 0.2552], ["H", 0.0, 0.8333, 0.2552], ["H", 1.0, 0.3333, 0.2552], ["O", 0.3482, 0.2316, 0.7178], ["Ga", 0.6551, 0.1511, 0.6522], ["Nb", 0.4939, 0.0581, 0.7591], ["Ga", 0.8736, 0.4803, 0.9406], ["O", 0.5582, 0.6364, 0.8446], ["O", 0.1584, 0.964, 0.6788], ["O", 0.0213, 0.6053, 0.9157], ["O", 0.6829, 0.779, 0.7904], ["O", 0.7872, 0.8985, 0.7327], ["O", 0.2705, 0.8867, 0.9129], ["Nb", 0.8544, 0.5187, 0.657], ["Nb", 0.6731, 0.6582, 0.9421], ["Nb", 0.8189, 0.7512, 0.8683], ["O", 0.8123, 0.6563, 0.7538], ["O", 0.8424, 0.4295, 0.7925], ["O", 0.9917, 0.0071, 0.9629], ["O", 0.0325, 0.8427, 0.7265], ["O", 0.6615, 0.2352, 0.7607], ["O", 0.6171, 0.4083, 0.7263], ["Ga", 0.9635, 0.8331, 0.6585], ["O", 0.8483, 0.1637, 0.7412], ["O", 0.2599, 0.0114, 0.8243], ["O", 0.9947, 0.9215, 0.7861], ["O", 0.6362, 0.0231, 0.9108], ["O", 0.7475, 0.566, 0.8495], ["Nb", 0.195, 0.2723, 0.874], ["O", 0.8024, 0.8208, 0.6742], ["O", 0.3341, 0.871, 0.6788], ["O", 0.1066, 0.1642, 0.9085], ["O", 0.5667, 0.974, 0.7364], ["O", 0.8069, 0.1385, 0.6346], ["Ga", 0.4801, 0.6031, 0.8807], ["O", 0.4888, 0.0031, 0.6333], ["O", 0.0219, 0.5293, 0.9641], ["O", 0.8125, 0.3297, 0.9126], ["O", 0.0611, 0.3692, 0.7867], ["O", 0.3191, 0.9611, 0.7344], ["O", 0.3469, 0.4299, 0.8895], ["Nb", 0.7395, 0.4639, 0.7573], ["O", 0.7018, 0.3258, 0.6347], ["O", 0.3038, 0.6926, 0.9586], ["O", 0.0797, 0.0934, 0.741], ["O", 0.492, 0.6857, 0.6762], ["O", 0.7541, 0.8862, 0.8725], ["O", 0.6647, 0.5035, 0.6725], ["O", 0.5041, 0.5466, 0.6322], ["Nb", 0.191, 0.8443, 0.709], ["Ga", 0.0003, 0.1743, 0.7208], ["O", 0.8795, 0.4027, 0.684], ["O", 0.5644, 0.8903, 0.834], ["Ga", 0.7199, 0.0092, 0.7149], ["O", 0.5188, 0.1859, 0.9156], ["O", 0.9008, 0.4544, 0.7401], ["O", 0.6354, 0.0001, 0.6773], ["O", 0.1755, 0.5207, 0.6786], ["O", 0.805, 0.1549, 0.9613], ["O", 0.6832, 0.8109, 0.9596], ["Nb", 0.3102, 0.0089, 0.6533], ["O", 0.461, 0.0122, 0.8642], ["Nb", 0.0374, 0.4799, 0.7099], ["O", 0.1559, 0.6686, 0.7215], ["Nb", 0.0971, 0.0147, 0.8202], ["Nb", 0.9052, 0.8551, 0.7509], ["O", 0.6368, 0.6364, 0.9024], ["Nb", 0.3772, 0.0606, 0.8944], ["O", 0.8334, 0.6693, 0.6323], ["O", 0.2061, 0.3853, 0.6314], ["O", 0.2992, 0.1609, 0.9597], ["O", 0.8708, 0.4179, 0.8474], ["O", 0.8152, 0.6291, 0.9582], ["O", 0.6393, 0.4605, 0.791], ["Nb", 0.8605, 0.2688, 0.7755], ["Nb", 0.5426, 0.7334, 0.8134], ["O", 0.5123, 0.0366, 0.963], ["Nb", 0.2344, 0.4001, 0.7983], ["Ga", 0.6432, 0.6723, 0.6573], ["Nb", 0.1395, 0.1615, 0.9469], ["O", 0.2974, 0.1565, 0.8785], ["O", 0.7071, 0.342, 0.9597], ["Nb", 0.7206, 0.4247, 0.8243], ["O", 0.8895, 0.0952, 0.6902], ["O", 0.9731, 0.9802, 0.6348], ["Ga", 0.8207, 0.9919, 0.6554], ["O", 0.0628, 0.3398, 0.878], ["O", 0.7921, 0.1425, 0.8009], ["O", 0.6563, 0.8455, 0.6339], ["O", 0.0755, 0.1248, 0.847], ["O", 0.5011, 0.1846, 0.6756], ["O", 0.0988, 0.365, 0.7234], ["O", 0.4711, 0.7612, 0.8871], ["Nb", 0.173, 0.724, 0.9387], ["O", 0.9608, 0.8499, 0.8412], ["O", 0.9113, 0.7724, 0.8992], ["Nb", 0.2737, 0.2109, 0.7544], ["Nb", 0.615, 0.9343, 0.8741], ["O", 0.984, 0.688, 0.6765], ["Nb", 0.6606, 0.1509, 0.94], ["Nb", 0.3182, 0.5164, 0.6582], ["O", 0.7665, 0.1407, 0.864], ["Nb", 0.5045, 0.344, 0.6917], ["O", 0.1518, 0.3191, 0.9626], ["O", 0.3364, 0.1596, 0.6314], ["O", 0.3812, 0.4032, 0.6785], ["O", 0.1848, 0.8686, 0.6296], ["O", 0.573, 0.2499, 0.8312], ["O", 0.4676, 0.981, 0.7944], ["Ga", 0.4831, 0.8366, 0.6587], ["O", 0.3318, 0.3956, 0.7633], ["O", 0.18, 0.1917, 0.7949], ["O", 0.9784, 0.5218, 0.6309], ["O", 0.3924, 0.1608, 0.7709], ["Ga", 0.4466, 0.0605, 0.827], ["O", 0.3489, 0.6867, 0.6336], ["O", 0.1303, 0.8224, 0.9637], ["Nb", 0.8831, 0.3139, 0.8765], ["O", 0.361, 0.6004, 0.7979], ["O", 0.256, 0.3819, 0.8365], ["O", 0.519, 0.5191, 0.9596]]}, "structure_after_r2scan": {"lattice_angstrom": [[9.567, 5.524, 0.0], [-9.567, 5.524, 0.0], [0.0, 0.0, 47.21]], "sites_fractional": [["Ga", 0.0007, 0.5028, 0.5931], ["Ga", 0.1678, 0.8354, 0.5917], ["Ga", 0.9995, 0.9997, 0.5957], ["Ga", 0.1718, 0.3387, 0.5941], ["Ga", 0.3362, 0.6693, 0.5952], ["Ga", 0.3354, 0.17, 0.5937], ["Ga", 0.5032, 0.5068, 0.5948], ["Ga", 0.6678, 0.8364, 0.5938], ["Ga", 0.4982, 0.9992, 0.5932], ["Ga", 0.6712, 0.3336, 0.5957], ["Ga", 0.8343, 0.6681, 0.5933], ["Ga", 0.8325, 0.1656, 0.5957], ["N", 0.1695, 0.6684, 0.5806], ["N", 0.3352, 0.0033, 0.5795], ["N", 0.1663, 0.1678, 0.5817], ["N", 0.3367, 0.5046, 0.5801], ["N", 0.5004, 0.8349, 0.5804], ["N", 0.5048, 0.338, 0.5822], ["N", 0.6696, 0.6708, 0.5803], ["N", 0.8362, 0.003, 0.5809], ["N", 0.6668, 0.1664, 0.5811], ["N", 0.8322, 0.5003, 0.5801], ["N", 0.0005, 0.8355, 0.5804], ["N", 0.0001, 0.3335, 0.582], ["Ga", 0.1677, 0.6667, 0.5393], ["Ga", 0.3341, 0.0008, 0.5388], ["Ga", 0.1661, 0.1664, 0.5399], ["Ga", 0.3342, 0.5011, 0.5393], ["Ga", 0.4998, 0.8332, 0.5393], ["Ga", 0.5014, 0.3346, 0.5401], ["Ga", 0.6668, 0.6671, 0.5393], ["Ga", 0.8339, 0.0006, 0.5397], ["Ga", 0.667, 0.1669, 0.5397], ["Ga", 0.8325, 0.4998, 0.5392], ["Ga", 0.9995, 0.8339, 0.5392], ["Ga", 0.9997, 0.3327, 0.5399], ["N", 0.0, 0.5, 0.5257], ["N", 0.1667, 0.8333, 0.5257], ["N", 0.0, 0.0, 0.5257], ["N", 0.1667, 0.3333, 0.5257], ["N", 0.3333, 0.6667, 0.5257], ["N", 0.3333, 0.1667, 0.5257], ["N", 0.5, 0.5, 0.5257], ["N", 0.6667, 0.8333, 0.5257], ["N", 0.5, 0.0, 0.5257], ["N", 0.6667, 0.3333, 0.5257], ["N", 0.8333, 0.6667, 0.5257], ["N", 0.8333, 0.1667, 0.5257], ["Ga", 0.0, 0.5, 0.4843], ["Ga", 0.1667, 0.8333, 0.4843], ["Ga", 0.0, 0.0, 0.4843], ["Ga", 0.1667, 0.3333, 0.4843], ["Ga", 0.3333, 0.6667, 0.4843], ["Ga", 0.3333, 0.1667, 0.4843], ["Ga", 0.5, 0.5, 0.4843], ["Ga", 0.6667, 0.8333, 0.4843], ["Ga", 0.5, 0.0, 0.4843], ["Ga", 0.6667, 0.3333, 0.4843], ["Ga", 0.8333, 0.6667, 0.4843], ["Ga", 0.8333, 0.1667, 0.4843], ["N", 0.1667, 0.6667, 0.4707], ["N", 0.3333, 1.0, 0.4707], ["N", 0.1667, 0.1667, 0.4707], ["N", 0.3333, 0.5, 0.4707], ["N", 0.5, 0.8333, 0.4707], ["N", 0.5, 0.3333, 0.4707], ["N", 0.6667, 0.6667, 0.4707], ["N", 0.8333, 1.0, 0.4707], ["N", 0.6667, 0.1667, 0.4707], ["N", 0.8333, 0.5, 0.4707], ["N", 0.0, 0.8333, 0.4707], ["N", 1.0, 0.3333, 0.4707], ["Ga", 0.1667, 0.6667, 0.4293], ["Ga", 0.3333, 1.0, 0.4293], ["Ga", 0.1667, 0.1667, 0.4293], ["Ga", 0.3333, 0.5, 0.4293], ["Ga", 0.5, 0.8333, 0.4293], ["Ga", 0.5, 0.3333, 0.4293], ["Ga", 0.6667, 0.6667, 0.4293], ["Ga", 0.8333, 1.0, 0.4293], ["Ga", 0.6667, 0.1667, 0.4293], ["Ga", 0.8333, 0.5, 0.4293], ["Ga", 0.0, 0.8333, 0.4293], ["Ga", 1.0, 0.3333, 0.4293], ["N", 0.0, 0.5, 0.4157], ["N", 0.1667, 0.8333, 0.4157], ["N", 0.0, 0.0, 0.4157], ["N", 0.1667, 0.3333, 0.4157], ["N", 0.3333, 0.6667, 0.4157], ["N", 0.3333, 0.1667, 0.4157], ["N", 0.5, 0.5, 0.4157], ["N", 0.6667, 0.8333, 0.4157], ["N", 0.5, 0.0, 0.4157], ["N", 0.6667, 0.3333, 0.4157], ["N", 0.8333, 0.6667, 0.4157], ["N", 0.8333, 0.1667, 0.4157], ["Ga", 0.0, 0.5, 0.3743], ["Ga", 0.1667, 0.8333, 0.3743], ["Ga", 0.0, 0.0, 0.3743], ["Ga", 0.1667, 0.3333, 0.3743], ["Ga", 0.3333, 0.6667, 0.3743], ["Ga", 0.3333, 0.1667, 0.3743], ["Ga", 0.5, 0.5, 0.3743], ["Ga", 0.6667, 0.8333, 0.3743], ["Ga", 0.5, 0.0, 0.3743], ["Ga", 0.6667, 0.3333, 0.3743], ["Ga", 0.8333, 0.6667, 0.3743], ["Ga", 0.8333, 0.1667, 0.3743], ["N", 0.1667, 0.6667, 0.3607], ["N", 0.3333, 1.0, 0.3607], ["N", 0.1667, 0.1667, 0.3607], ["N", 0.3333, 0.5, 0.3607], ["N", 0.5, 0.8333, 0.3607], ["N", 0.5, 0.3333, 0.3607], ["N", 0.6667, 0.6667, 0.3607], ["N", 0.8333, 1.0, 0.3607], ["N", 0.6667, 0.1667, 0.3607], ["N", 0.8333, 0.5, 0.3607], ["N", 0.0, 0.8333, 0.3607], ["N", 1.0, 0.3333, 0.3607], ["H", 0.3333, 1.0, 0.3391], ["H", 0.1667, 0.1667, 0.3391], ["H", 0.3333, 0.5, 0.3391], ["H", 0.5, 0.8333, 0.3391], ["H", 0.6667, 0.6667, 0.3391], ["H", 0.6667, 0.1667, 0.3391], ["H", 0.8333, 0.5, 0.3391], ["H", 0.0, 0.8333, 0.3391], ["H", 1.0, 0.3333, 0.3391], ["Ga", 0.0023, 0.5004, 0.0024], ["Ga", 0.1623, 0.8302, 0.0016], ["Ga", 0.9958, 0.9959, 0.0022], ["Ga", 0.1634, 0.3325, 0.0009], ["Ga", 0.3292, 0.6673, 0.9978], ["Ga", 0.3324, 0.1636, 0.9995], ["Ga", 0.4979, 0.4966, 0.0], ["Ga", 0.666, 0.8304, 0.999], ["Ga", 0.4991, 0.9998, 0.0013], ["Ga", 0.6738, 0.3329, 0.9973], ["Ga", 0.8331, 0.6628, 0.0004], ["Ga", 0.8304, 0.1625, 1.0], ["N", 0.1688, 0.6677, 0.015], ["N", 0.3306, 0.9978, 0.0136], ["N", 0.1664, 0.1655, 0.0142], ["N", 0.3323, 0.5012, 0.0123], ["N", 0.4991, 0.8306, 0.0122], ["N", 0.5029, 0.3305, 0.0116], ["N", 0.6654, 0.6639, 0.0136], ["N", 0.8289, 0.9961, 0.0138], ["N", 0.6664, 0.1669, 0.014], ["N", 0.8326, 0.4979, 0.0139], ["N", 0.9958, 0.8297, 0.0144], ["N", 0.9963, 0.3288, 0.014], ["Ga", 0.1677, 0.667, 0.0555], ["Ga", 0.333, 0.0, 0.055], ["Ga", 0.1671, 0.1668, 0.0551], ["Ga", 0.3333, 0.5009, 0.0544], ["Ga", 0.4998, 0.8324, 0.0543], ["Ga", 0.5012, 0.3328, 0.054], ["Ga", 0.6668, 0.6667, 0.0548], ["Ga", 0.8321, 0.9995, 0.055], ["Ga", 0.6671, 0.1677, 0.0549], ["Ga", 0.8325, 0.4993, 0.055], ["Ga", 0.9991, 0.8324, 0.0555], ["Ga", 0.9992, 0.3322, 0.0552], ["N", 0.0, 0.5, 0.0686], ["N", 0.1667, 0.8333, 0.0686], ["N", 0.0, 0.0, 0.0686], ["N", 0.1667, 0.3333, 0.0686], ["N", 0.3333, 0.6667, 0.0686], ["N", 0.3333, 0.1667, 0.0686], ["N", 0.5, 0.5, 0.0686], ["N", 0.6667, 0.8333, 0.0686], ["N", 0.5, 0.0, 0.0686], ["N", 0.6667, 0.3333, 0.0686], ["N", 0.8333, 0.6667, 0.0686], ["N", 0.8333, 0.1667, 0.0686], ["Ga", 0.0, 0.5, 0.11], ["Ga", 0.1667, 0.8333, 0.11], ["Ga", 0.0, 0.0, 0.11], ["Ga", 0.1667, 0.3333, 0.11], ["Ga", 0.3333, 0.6667, 0.11], ["Ga", 0.3333, 0.1667, 0.11], ["Ga", 0.5, 0.5, 0.11], ["Ga", 0.6667, 0.8333, 0.11], ["Ga", 0.5, 0.0, 0.11], ["Ga", 0.6667, 0.3333, 0.11], ["Ga", 0.8333, 0.6667, 0.11], ["Ga", 0.8333, 0.1667, 0.11], ["N", 0.1667, 0.6667, 0.1236], ["N", 0.3333, 1.0, 0.1236], ["N", 0.1667, 0.1667, 0.1236], ["N", 0.3333, 0.5, 0.1236], ["N", 0.5, 0.8333, 0.1236], ["N", 0.5, 0.3333, 0.1236], ["N", 0.6667, 0.6667, 0.1236], ["N", 0.8333, 1.0, 0.1236], ["N", 0.6667, 0.1667, 0.1236], ["N", 0.8333, 0.5, 0.1236], ["N", 0.0, 0.8333, 0.1236], ["N", 1.0, 0.3333, 0.1236], ["Ga", 0.1667, 0.6667, 0.165], ["Ga", 0.3333, 1.0, 0.165], ["Ga", 0.1667, 0.1667, 0.165], ["Ga", 0.3333, 0.5, 0.165], ["Ga", 0.5, 0.8333, 0.165], ["Ga", 0.5, 0.3333, 0.165], ["Ga", 0.6667, 0.6667, 0.165], ["Ga", 0.8333, 1.0, 0.165], ["Ga", 0.6667, 0.1667, 0.165], ["Ga", 0.8333, 0.5, 0.165], ["Ga", 0.0, 0.8333, 0.165], ["Ga", 1.0, 0.3333, 0.165], ["N", 0.0, 0.5, 0.1786], ["N", 0.1667, 0.8333, 0.1786], ["N", 0.0, 0.0, 0.1786], ["N", 0.1667, 0.3333, 0.1786], ["N", 0.3333, 0.6667, 0.1786], ["N", 0.3333, 0.1667, 0.1786], ["N", 0.5, 0.5, 0.1786], ["N", 0.6667, 0.8333, 0.1786], ["N", 0.5, 0.0, 0.1786], ["N", 0.6667, 0.3333, 0.1786], ["N", 0.8333, 0.6667, 0.1786], ["N", 0.8333, 0.1667, 0.1786], ["Ga", 0.0, 0.5, 0.2201], ["Ga", 0.1667, 0.8333, 0.2201], ["Ga", 0.0, 0.0, 0.2201], ["Ga", 0.1667, 0.3333, 0.2201], ["Ga", 0.3333, 0.6667, 0.2201], ["Ga", 0.3333, 0.1667, 0.2201], ["Ga", 0.5, 0.5, 0.2201], ["Ga", 0.6667, 0.8333, 0.2201], ["Ga", 0.5, 0.0, 0.2201], ["Ga", 0.6667, 0.3333, 0.2201], ["Ga", 0.8333, 0.6667, 0.2201], ["Ga", 0.8333, 0.1667, 0.2201], ["N", 0.1667, 0.6667, 0.2336], ["N", 0.3333, 1.0, 0.2336], ["N", 0.1667, 0.1667, 0.2336], ["N", 0.3333, 0.5, 0.2336], ["N", 0.5, 0.8333, 0.2336], ["N", 0.5, 0.3333, 0.2336], ["N", 0.6667, 0.6667, 0.2336], ["N", 0.8333, 1.0, 0.2336], ["N", 0.6667, 0.1667, 0.2336], ["N", 0.8333, 0.5, 0.2336], ["N", 0.0, 0.8333, 0.2336], ["N", 1.0, 0.3333, 0.2336], ["H", 0.3333, 1.0, 0.2552], ["H", 0.1667, 0.1667, 0.2552], ["H", 0.3333, 0.5, 0.2552], ["H", 0.5, 0.8333, 0.2552], ["H", 0.6667, 0.6667, 0.2552], ["H", 0.6667, 0.1667, 0.2552], ["H", 0.8333, 0.5, 0.2552], ["H", 0.0, 0.8333, 0.2552], ["H", 1.0, 0.3333, 0.2552], ["O", 0.3546, 0.2141, 0.7166], ["Ga", 0.6509, 0.1447, 0.6521], ["Nb", 0.4888, 0.0335, 0.7585], ["Ga", 0.886, 0.4405, 0.9383], ["O", 0.5796, 0.6121, 0.8438], ["O", 0.1551, 0.9602, 0.6804], ["O", 0.0261, 0.5778, 0.9151], ["O", 0.7059, 0.7537, 0.7862], ["O", 0.7746, 0.871, 0.7318], ["O", 0.2768, 0.8664, 0.9124], ["Nb", 0.8581, 0.5156, 0.6571], ["Nb", 0.6663, 0.6492, 0.9431], ["Nb", 0.825, 0.7236, 0.8684], ["O", 0.8019, 0.6195, 0.753], ["O", 0.8436, 0.4015, 0.7936], ["O", 0.9963, 0.0015, 0.9631], ["O", 0.0175, 0.8229, 0.73], ["O", 0.6605, 0.2079, 0.7622], ["O", 0.6171, 0.3774, 0.7264], ["Ga", 0.9624, 0.8294, 0.6578], ["O", 0.8474, 0.1377, 0.7426], ["O", 0.254, 0.9778, 0.8234], ["O", 0.9908, 0.9072, 0.7849], ["O", 0.6221, 0.9896, 0.91], ["O", 0.7573, 0.5341, 0.8516], ["Nb", 0.207, 0.2467, 0.8727], ["O", 0.8027, 0.8181, 0.6742], ["O", 0.3286, 0.8636, 0.679], ["O", 0.1185, 0.1469, 0.9081], ["O", 0.5626, 0.9529, 0.7352], ["O", 0.8045, 0.1353, 0.6347], ["Ga", 0.4936, 0.5739, 0.8795], ["O", 0.4848, 0.9958, 0.6335], ["O", 0.024, 0.5168, 0.9645], ["O", 0.8231, 0.2911, 0.9121], ["O", 0.0694, 0.347, 0.7889], ["O", 0.3076, 0.9427, 0.7348], ["O", 0.3612, 0.4016, 0.8889], ["Nb", 0.738, 0.4287, 0.7577], ["O", 0.7075, 0.3252, 0.6345], ["O", 0.3037, 0.682, 0.9591], ["O", 0.0891, 0.0867, 0.7404], ["O", 0.493, 0.6836, 0.6762], ["O", 0.7554, 0.8568, 0.8746], ["O", 0.6723, 0.4891, 0.6737], ["O", 0.5087, 0.5397, 0.633], ["Nb", 0.1671, 0.8303, 0.7104], ["Ga", 0.0019, 0.16, 0.721], ["O", 0.888, 0.4052, 0.6845], ["O", 0.5793, 0.8557, 0.8318], ["Ga", 0.7184, 0.992, 0.7141], ["O", 0.5254, 0.1673, 0.9136], ["O", 0.9002, 0.4263, 0.7416], ["O", 0.6344, 0.9899, 0.6769], ["O", 0.182, 0.5073, 0.6804], ["O", 0.7999, 0.1361, 0.9614], ["O", 0.6686, 0.8018, 0.9597], ["Nb", 0.3049, 0.9999, 0.6544], ["O", 0.4644, 0.9789, 0.8617], ["Nb", 0.0434, 0.4684, 0.7102], ["O", 0.1461, 0.6558, 0.7218], ["Nb", 0.0956, 0.9891, 0.8187], ["Nb", 0.8672, 0.8132, 0.7545], ["O", 0.647, 0.6155, 0.903], ["Nb", 0.3871, 0.034, 0.8924], ["O", 0.8327, 0.6659, 0.6328], ["O", 0.2119, 0.3773, 0.6319], ["O", 0.3033, 0.1553, 0.9605], ["O", 0.8707, 0.3794, 0.8473], ["O", 0.8109, 0.6396, 0.9608], ["O", 0.6436, 0.437, 0.7926], ["Nb", 0.8688, 0.2467, 0.7765], ["Nb", 0.5643, 0.7036, 0.8117], ["O", 0.51, 0.0241, 0.9628], ["Nb", 0.2433, 0.3726, 0.7981], ["Ga", 0.6453, 0.6841, 0.655], ["Nb", 0.1448, 0.1541, 0.9467], ["O", 0.3014, 0.1236, 0.877], ["O", 0.7149, 0.3297, 0.9583], ["Nb", 0.7201, 0.3945, 0.8251], ["O", 0.8885, 0.0867, 0.6906], ["O", 0.9753, 0.9803, 0.635], ["Ga", 0.8212, 0.9906, 0.6549], ["O", 0.0761, 0.3171, 0.8762], ["O", 0.7972, 0.1206, 0.802], ["O", 0.6643, 0.8423, 0.6327], ["O", 0.0808, 0.1013, 0.8464], ["O", 0.5102, 0.1757, 0.675], ["O", 0.0977, 0.3506, 0.7253], ["O", 0.4728, 0.7267, 0.8848], ["Nb", 0.173, 0.7077, 0.9384], ["O", 0.9529, 0.8258, 0.8392], ["O", 0.9314, 0.7537, 0.8971], ["Nb", 0.2794, 0.1902, 0.7525], ["Nb", 0.6158, 0.9022, 0.8728], ["O", 0.9861, 0.6891, 0.677], ["Nb", 0.6561, 0.1238, 0.9385], ["Nb", 0.3251, 0.5069, 0.6588], ["O", 0.7755, 0.1038, 0.8643], ["Nb", 0.5139, 0.3355, 0.6911], ["O", 0.1513, 0.3107, 0.962], ["O", 0.3381, 0.1535, 0.6324], ["O", 0.3889, 0.399, 0.6802], ["O", 0.1764, 0.8632, 0.6304], ["O", 0.5679, 0.2215, 0.8322], ["O", 0.4662, 0.9524, 0.7935], ["Ga", 0.4674, 0.8297, 0.6611], ["O", 0.3366, 0.3746, 0.7626], ["O", 0.1882, 0.1711, 0.7949], ["O", 0.9846, 0.5231, 0.6311], ["O", 0.3947, 0.139, 0.7715], ["Ga", 0.4421, 0.0344, 0.8252], ["O", 0.3483, 0.6787, 0.6343], ["O", 0.13, 0.8073, 0.9632], ["Nb", 0.8925, 0.2795, 0.8752], ["O", 0.3835, 0.5776, 0.7989], ["O", 0.2759, 0.3567, 0.8362], ["O", 0.5129, 0.5075, 0.9605]]}, "definitions": "The barrier for holes is the channel's valence edge less the insulator's, and that for electrons is the insulator's conduction edge less the channel's. By our own rule, the glass's valence edge passes over one filled level for every 20 anions, which in oxides usually puts it 0.2 to 0.7 eV under the highest, and with nitrogen can put it further. Its conduction edge passes over up to as many empty levels that are spread over fewer than ten atoms.", "run_times": ["r²SCAN and HSE06 on the channel's crystal (4 atoms): 11 s on 16 vCPUs (Intel Xeon).", "melt, quench and vibrations of the glass with PET-MAD, 6 runs (96 atoms): 2,056 to 3,158 s each on 4 vCPUs (AMD EPYC).", "r²SCAN relaxation of the glass in the DFT code, 6 runs (96 atoms): 209 to 588 s each on 16 vCPUs (AMD EPYC, Intel Xeon).", "levels of the glass in the DFT code, once with HSE06 and twice with dielectric-dependent PBE0, 6 runs (96 atoms): 271 to 577 s each on 16 vCPUs (AMD EPYC, Intel Xeon).", "melt and quench of the insulator on the channel with PET-MAD, 10 runs (286 atoms): 802 to 1,728 s each on 16 vCPUs (AMD EPYC, Intel Xeon).", "r²SCAN relaxation of the stack in the DFT code, 10 runs (376 atoms): 570 to 1,506 s each on 16 vCPUs (Intel Xeon)."]}